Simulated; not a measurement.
{"formula": "Pm2O3", "space_group": "C2/m", "property": "Bader charges", "method": {"name": "r²SCAN, with Bader's analysis of the density", "program": "our DFT code", "known_error": "In our tests on ten compounds of lanthanides with 4f in the core, our DFT code's charge on the lanthanide was 0.03 to 0.08 e higher than VASP's, and no other element's differed by more."}, "notes": ["Sites are numbered by element in the order of the structure's list, and are given only where an element's atoms differ by 0.05 e or more.", "A Bader charge is not an oxidation state: in a salt it's usually smaller, and in an alloy it also counts how the atoms share the space.", "Our own script averages the atoms' charges, and gives any maximum of the density on a bond between two like atoms of a non-metal or metalloid to those atoms.", "The remaining notes are on the crystal's structure and ground state.", "Pm is calculated as trivalent, with its 4f electrons held in the core, so their moment and levels are left out. Its PAW file is pslibrary's, regenerated with an added f projector that was set by agreement with VASP.", "The gap in r²SCAN is usually too narrow, but the 4f levels that are left out, above all Pr's and Tb's, can really lie inside a wide gap, and make the real one narrower still."], "caution": "The crystal's structure or ground state is in some doubt; see the notes after the results.", "structure": {"cell": {"a": 14.33, "b": 3.651, "c": 8.932, "beta": 99.88}, "sites": [["Pm", "4i", 0.1348, 0, 0.4883], ["Pm", "4i", 0.1903, 0, 0.1378], ["Pm", "4i", 0.4662, 0, 0.1883], ["O", "2a", 0, 0, 0], ["O", "4i", 0.0266, 0, 0.6557], ["O", "4i", 0.297, 0, 0.3737], ["O", "4i", 0.3247, 0, 0.0273], ["O", "4i", 0.371, 0, 0.7148]], "relaxed_in": "r²SCAN", "starting_structure": "a calculated one from the Open Quantum Materials Database"}, "values": {"mean_charges_e": {"Pm": 2.15, "O": -1.43}, "charges_of_unlike_sites_e": {"O1": -1.47, "O2": -1.42, "O3": -1.43, "O4": -1.42, "O5": -1.45}, "mean_basin_volumes_Å3": {"Pm": 16.2, "O": 14.8}}, "ground_state": {"method": "r²SCAN", "program": "our DFT code", "energy_above_hull_meV_per_atom": 11, "magnetic_order_without_4f_moments": "none"}, "notes_on_the_results": {"notes": ["The remaining notes are on the crystal's structure and ground state.", "The crystal lies 11 meV per atom above another structure of this formula, one from the Materials Project in space group Ia-3."]}, "run_times": {"this_property": ["Our DFT code, r²SCAN single point with Bader charges (15 atoms, 160 k-points): 34 s on 4 vCPUs (AMD EPYC)."]}}